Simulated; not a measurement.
{"formula": "MnCoPt2", "space_group": "P4/mmm", "property": "magnetic moments under pressure", "method": {"name": "r²SCAN, from cells of slightly less and more volume with the shape and atoms relaxed, at 0 K", "program": "dft", "known_error": "In our tests of r²SCAN on three strongly magnetic metals, the net moment's fall with pressure was within 12% of the measured one in two of them, but three times too small in YFe₂, and in 29 crystals whose d ln m/d ln V was 1 or more, another meta-GGA found no magnetic order in half, and typically differed by a factor of two in the rest."}, "notes": ["The values leave out spin–orbit coupling.", "The remaining notes are on the crystal's structure and ground state.", "r²SCAN puts the magnetic metals Cr, Fe and Co too low in energy beside many of their compounds, so one that has been made can seem unstable, most of all where that element is among its competing phases.", "r²SCAN can give a metal moments that are too large, or that the real one lacks, and can choose the wrong order."], "caution": "The crystal's structure or ground state is in some doubt; see the notes after the results.", "values": {"log_moment_slope_with_log_volume": 0.54, "hydrostatic_bulk_modulus_GPa": 190}, "structure": {"cell": {"a": 3.923, "c": 3.662}, "sites": [["Mn", "1a", 0, 0, 0], ["Co", "1c", 0.5, 0.5, 0], ["Pt", "2e", 0, 0.5, 0.5]], "relaxed_in": "r²SCAN", "starting_structure": "a calculated one from the Alexandria database"}, "ground_state": {"method": "r²SCAN", "program": "dft", "energy_above_hull_meV_per_atom": 36, "magnetic_order": "antiferromagnetic"}, "notes_on_the_results": {"notes": ["With 2% less and more volume (steps of 0.02 in ln V), and the shape and atoms relaxed, in the same magnetic order, the pressure changes by +4.00 and −3.62 GPa, which is a bulk modulus of 190 GPa. Each 1% of volume changes a by 0.36% and c by 0.29%.", "The integral of the spin density's size, which is 1.67 μB per atom, changes by −1.12% when squeezed and by +1.06% when stretched, so d ln m/d ln V is 0.54.", "The remaining notes are on the crystal's structure and ground state.", "In its magnetic order, a distortion strains the crystal by up to 0.4%, which is averaged out in the structure that is given."]}, "run_times": {"this_property": ["r²SCAN relaxation in a fixed cell, 8 runs (8 atoms, 784 k-points, spin-polarised, 1 step): 11 to 33 s each on 16 vCPUs, summing to 2.8 min."]}}